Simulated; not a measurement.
{"formula": "SrMnAsF", "space_group": "P4/nmm", "property": "surface energy and band edges", "of": {"face": "(1 0 2)", "termination": "MnF, with As at 0.52 Å beneath it as cut"}, "method": {"name": "r²SCAN on a slab, with HSE06 for the band edges that are marked so", "program": "dft", "known_error": "Magnets with a gap are untested, and on ten faces of other crystals ionisation energies were on average 0.8 eV too low in r²SCAN and 0.4 eV off in HSE06, and up to 1.7 and 1.1 too low."}, "notes": ["The slab was started in the crystal's magnetic order, and no other was tried at the face.", "The band edges are the crystal's own, and leave out the face's states in the gap.", "The moments are sizes, for each element's outermost atoms, however deep those lie. Each is within a sphere whose radius is about 0.4 of its atom's shortest bond, so a change in that bond at the face changes the value by that alone.", "The cut breaks 7.9 Sr–As (3.36 Å), 3.9 Mn–As (2.55 Å) and 3.9 Sr–F (2.48 Å) bonds per nm², besides 3.9 Mn–Mn (2.92 Å) contacts, for the two new faces together.", "The slab's atoms weren't shaken in DFT, so any distortion that orders the orbitals at the face may have been missed. In our tests with a U on six faces whose ions have a choice of orbitals, shaking lowered two surface energies, by 12 and 23%.", "The slab is bare and stoichiometric. A learned potential (PET-OMat) chose its cut and starting positions, from which r²SCAN relaxed it, with its middle held. A reconstruction may have been missed.", "The remaining notes are on the crystal's structure and ground state.", "r²SCAN can choose the wrong magnetic order, or give one to a crystal that really has none."], "caution": "Some of these results are doubtful; see the notes after them.", "structure": {"origin_choice": 2, "cell": {"a": 4.129, "c": 9.104}, "sites": [["Sr", "2c", 0.25, 0.25, 0.3485], ["Mn", "2a", 0.75, 0.25, 0], ["As", "2c", 0.25, 0.25, 0.835], ["F", "2b", 0.75, 0.25, 0.5]], "relaxed_in": "r²SCAN", "starting_structure": "a calculated one from the Open Quantum Materials Database", "slab": {"atoms": 48, "thickness_A": 18.3, "surface_cell": {"a": 4.13, "b": 12.29, "gamma": 90.0}}}, "values": {"surface_energy_J_per_m2": 0.68, "ionisation_energy_eV": 3.56, "electron_affinity_eV": 2.48, "ionisation_energy_hse06_eV": 3.96, "electron_affinity_hse06_eV": 2.1, "gap_at_face_eV": 0.91, "filled_surface_states_above_valence_top_eV": 0.18, "tensile_surface_stress_averaged_over_directions_N_per_m": 0.7, "outer_atoms_move_out_from_slab_middle_A": {"Mn": -0.17, "F": -0.04}, "moment_within_spheres_of_topmost_atoms_μB": {"Mn": 4.08}, "their_moment_within_spheres_in_the_crystal_μB": {"Mn": 3.93}}, "ground_state": {"method": "r²SCAN", "program": "dft", "energy_above_hull_meV_per_atom": 0, "magnetic_order": "antiferromagnetic"}, "notes_on_the_results": {"notes": ["Those differ slightly, which adds to the error of any difference between the runs, and can by itself fail a check.", "The remaining notes are on the crystal's structure and ground state.", "Without a U, the gap in r²SCAN of a compound with moments on an open d shell can be several times too narrow."]}, "run_times": {"this_property": ["The learned potential PET-OMat, first guess at the structure, which DFT may not use (8 atoms): 10 s on 4 vCPUs (AMD EPYC).", "The learned potential PET-OMat, screening and relaxations of candidate slabs, 4 runs (at most 96 atoms): from 35 s (1 face) to 1.7 min (13 faces) on 16 vCPUs (AMD EPYC), summing to 3.8 min.", "r²SCAN relaxation in a fixed cell, 6 runs (spin-polarised, cell with vacuum): from 38 s (24 atoms, 8 k-points, 6 steps) to 3.8 min (72 atoms, 6 k-points, 5 steps) on 16 vCPUs, summing to 8.5 min.", "r²SCAN single point, 12 runs (spin-polarised): from 16 s (8 atoms, 1,568 k-points) to 6.3 min (24 atoms, 196 k-points, cell with vacuum) on 16 vCPUs, summing to 16 min.", "r²SCAN single point, 7 runs (spin-polarised): from 15 s (8 atoms, 75 k-points) to 81 s (24 atoms, 6 k-points, cell with vacuum) on 4 vCPUs (Intel Xeon), summing to 4.0 min.", "r²SCAN single point with band energies, 3 runs (spin-polarised, cell with vacuum): from 83 s (40 atoms, 15 k-points, bands at 21 k-points) to 7.0 min (72 atoms, 8 k-points, bands at 18 k-points) on 16 vCPUs, summing to 13 min.", "r²SCAN single point with band energies (8 atoms, 75 k-points, bands at 1 k-point, spin-polarised): 13 s on 4 vCPUs (Intel Xeon).", "HSE06 single point with band energies (8 atoms, 75 k-points, bands at 1 k-point, spin-polarised): 13 s on 16 vCPUs (AMD EPYC).", "HSE06 single point, 3 runs (spin-polarised, cell with vacuum): from 1.9 min (24 atoms, 6 k-points) to 4.3 min (48 atoms, 3 k-points) on 16 vCPUs, summing to 8.7 min.", "r²SCAN single point, 2 runs (48 atoms, spin-polarised, cell with vacuum): 4.2 min (16 k-points) and 19 min (100 k-points) on 16 vCPUs.", "Together these used 20 vCPU-hours.", "These runs were for 5 cuts of its faces together."]}}